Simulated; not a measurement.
{"formula": "CaTi3O7", "space_group": "Pnma", "property": "lattice thermal conductivity", "of": {"temperature_K": 300}, "method": {"name": "the phonons' Boltzmann equation with three-phonon, four-phonon and isotope scattering, and wave-like tunnelling between branches, on forces from r²SCAN", "program": "The DFT code, phono3py 4.13 and FourPhonon 1.3, with our own scripts for the force constants", "known_error": "Our test against measurement left out runs that failed such a check."}, "notes": ["The crystal is taken as perfectly ordered, and any mixing of its elements on one kind of site, as in a solid solution, would usually lower the conductivity, and greatly if their masses differ widely.", "An element's sites are numbered in the order in which the structure lists them.", "Wavevectors q are in the reciprocal axes of the conventional cell.", "The remaining notes are on the crystal's structure and ground state.", "In a wide-gap oxide of Ti, V, Nb, Ta, Mo or W, the gap in r²SCAN is typically 0 to 15% below the measured edge of absorption, by our tests."], "caution": "Some of these results are doubtful; see the notes after them.", "structure": {"cell": {"a": 10.282, "b": 10.553, "c": 5.375}, "sites": [["Ca", "4c", 0.0783, 0.25, 0.1924], ["Ti", "4c", 0.2939, 0.25, 0.7075], ["Ti", "8d", 0.1859, 0.5211, 0.7163], ["O", "4c", 0.4564, 0.25, 0.6892], ["O", "8d", 0.0314, 0.5667, 0.7351], ["O", "8d", 0.227, 0.1209, 0.4741], ["O", "8d", 0.2326, 0.1206, 0.9516]], "relaxed_in": "r²SCAN", "starting_structure": "a calculated one from the Materials Project"}, "values": {"conductivity_W_per_m_K": null}, "ground_state": {"method": "r²SCAN", "program": "dft", "energy_above_hull_meV_per_atom": 92, "magnetic_order": "none"}, "notes_on_the_results": {"notes": ["The conductivity isn't settled, since the mesh of phonons is too coarse for it.", "The solution itself came to 4.08 W/(m K), as a mean over directions. That and the figures below may be far off, and count as no values. The force constants were fitted to the forces in 36 randomly displaced supercells, with Born charges found by perturbation theory with r²SCAN.", "By direction, the solution came to 2.02 W/(m K) along a, 5.02 along b and 5.21 along c.", "The heat capacity is 2.30 MJ/(m³ K). In displacements as large as classical thermal motion's, the cubic forces are 15% of the harmonic ones. The strongest bonds set that figure, which says little of a loosely held atom. Over all the modes, most of which carry little heat, the phonons' widths are on average 1.8% of their frequencies. Four-phonon collisions make 10% of the scattering of those that carry the heat.", "Half of the heat is carried by phonons below 80 cm⁻¹, and nine tenths below 401, in a spectrum that reaches 1037 and whose widest gap runs from 742 to 894. Half is carried by free paths of over 18 nm, in modes that hold 1.3% of the heat capacity. Half is carried by phonons that are faster than 2.8 km/s, and half by those that live longer than 6.0 ps. These medians follow whichever modes still carry the heat, so more scattering can raise them. Those figures are of the mean over directions. In the worst one, half of the heat is carried by modes that hold 0.45% of the heat capacity, and the carriers' velocities have a median component that way of 2.1 km/s, and their lifetimes a median of 6.5 ps. In the best, those are 1.2%, 2.4 km/s and 5.1 ps.", "By frequency, in steps of 100 cm⁻¹ from zero, the shares of the heat are 66, 14, 5, 5, 5 and 2%, with 3% above 600. By branch, counted from the lowest at each wavevector, the first 6 carry 17, 20, 11, 3, 4 and 3%, and the other 126 together 43%.", "These are the 8 modes with the largest shares of the heat on this mesh of 63 wavevectors, each with its number of equivalent wavevectors, its frequency, speed and lifetime, and their joint share: branch 2 at q = (0, 1/3, 0), ×2, 39 cm⁻¹, 3.6 km/s, 30 ps, 5.3%; branch 2 at q = (0, 0, 1/7), ×2, 32 cm⁻¹, 3.4 km/s, 40 ps, 4.6%; branch 3 at q = (0, 0, 1/7), ×2, 62 cm⁻¹, 6.0 km/s, 13 ps, 4.4%; branch 7 at q = (0, 1/3, 0), ×2, 89 cm⁻¹, 5.1 km/s, 8.4 ps, 2.9%; branch 2 at q = (1/3, 0, 1/7), ×4, 47 cm⁻¹, 3.3 km/s, 12 ps, 2.8%; branch 1 at q = (1/3, 1/3, 1/7), ×8, 47 cm⁻¹, 2.7 km/s, 9.9 ps, 2.8%; branch 1 at q = (0, 1/3, 0), ×2, 35 cm⁻¹, 3.3 km/s, 17 ps, 2.6%; branch 8 at q = (1/3, 1/3, 1/7), ×8, 100 cm⁻¹, 3.9 km/s, 4.5 ps, 2.6%. The modes nearest Γ also stand for the longer waves that the mesh misses, so their shares, and those of the lowest frequencies, depend on the mesh.", "It would be 11% higher without four-phonon scattering, 3% higher with one isotope of each element, and the same by relaxation times, which treat every collision as resisting the flow. Tunnelling between modes gives 14% of it, or 0.57 W/(m K), which is left out of the shares of the heat above. Our own correction for the longest sound waves, which phono3py's mesh samples poorly, gives 15% of the conductivity. In grains of 100 nm, whose walls scatter every phonon, it is 3.29 W/(m K), or 81% as much. That includes 0.57 W/(m K) of tunnelling, which was calculated again with the walls' scattering added to the modes' widths. Of the heat in those grains, tunnelling aside, half is carried below 93 cm⁻¹ and nine tenths below 436, and the lowest three branches carry 39%. With tunnelling, the conductivity within such a grain is 1.68 W/(m K) along a, 3.97 along b and 4.22 along c. Tunnelling isn't calculated again for the mean values without four-phonon scattering and with one isotope of each element, but is held at 0.57 W/(m K).", "By the fitted force constants, the lowest optical mode at Γ is 68 cm⁻¹, moving the atoms mostly along c, with 58% of its kinetic energy on Ti (39% on Ti2 and 19% on Ti1) and 34% on O (14% on O4 and 13% on O3); and the lowest mode of the waves that double the cell, at q = (1/2, 0, 0), is 38 cm⁻¹, with 50% of its kinetic energy on Ti (33% on Ti2 and 18% on Ti1), 39% on O (12% on O2 and 11% on O3) and 10% on Ca. Under 40 cm⁻¹ the fit can be off by tens of cm⁻¹, and can hide a weak instability. A mode can be low because its atoms are heavy, so these shares needn't show which atom is held most loosely.", "A separate calculation of its harmonic spectrum, by frozen waves, found no imaginary mode at its own wavevectors."]}, "run_times": {"this_property": ["Drawing of randomly displaced supercells: 3 s on 4 vCPUs (Intel Xeon).", "r²SCAN single point, 19 runs: from 35 s (132 atoms, 3 k-points) to 3.1 min (220 atoms, 2 k-points) on 4 vCPUs, summing to 26 min.", "r²SCAN single point, 20 runs: from 15 s (220 atoms, 1 k-point) to 72 s (220 atoms, 4 k-points) on 16 vCPUs (AMD EPYC), summing to 13 min.", "r²SCAN single point (176 atoms, 4 k-points): 3 s on one H100 GPU.", "r²SCAN DFPT permittivity and Born charges with their ground state (44 atoms, 24 k-points, further k-points of its own for the field's response): 3.0 min on 4 vCPUs (Intel Xeon 6975P-C).", "phono3py and FourPhonon, phonon Boltzmann transport with three-phonon scattering and randomly sampled four-phonon processes, after a fit of force constants to given forces (44 atoms, 63 three-phonon q-points): 8.2 min on 16 vCPUs (AMD EPYC).", "Together these used 7.5 vCPU-hours and 3 s of an H100."]}}